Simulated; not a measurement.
{"material": "NbAu₂ on Si(110)", "family": "metallic compounds on silicon and germanium", "design": {"semiconductor": "Si", "face": "(110)", "contact": "NbAu2"}, "name": "NbAu₂ on Si(110)", "semiconductor": "Si", "semiconductor_face": "(110)", "contact": "NbAu2", "contact_structure": "relaxed from COD 1510446", "contact_space_group": "P6/mmm", "spin": "none, so any magnetic order is left out", "terminating_element": null, "segregated_element": null, "method": "Periodic cells of alternating semiconductor and contact, each with two interfaces and its own orientation of the contact, which takes the strain. The learned potential PET-MAD chose each cell's endings and arrangement. Our DFT code then relaxed all but the semiconductor's middle in r²SCAN (PAW, 480 eV). A barrier joins r²SCAN's Fermi level to the bulk's HSE06 band edges through the electrostatic potential in that middle, with spin–orbit coupling in the valence edge. It and the interface energy are means of the cell's two interfaces. The interface energy is against the bulk semiconductor and the strained contact, whose strain energy is the learned potential's, at the chemical potentials given, which are in the middle of any range that is left free, and against the pure element for any added atoms. That with no reservoir has each cell at the potentials that favour it least, of those that the two crystals allow. A relaxation has settled once its forces are under 0.12 eV/Å and the next step promises under 0.03 eV, or once they are under 0.35 eV/Å and two steps have gained under 0.03 eV.", "check_against_measurements": {"summary": "This method failed its comparison with measurements on such contacts. Against published barriers of 12 compound contacts on Si and Ge, half of them sputtered nitrides and most with one reading, it was 0.30 eV off (root mean square). The difference between two contacts was 0.36 eV off, which is worse than the 0.26 eV of predicting none, and had the right sign in only 7 of 18 pairs that differ by 0.2 eV or more. Three of the nitrides, including the worst miss, had an amorphous layer at the interface, which the calculation lacks, but it fails without them too. SiGe and interface energies are unchecked. So these values are this method's, and aren't known to be a real contact's.", "properties": {}}, "notes": ["every interface is clean and at 0 K; the search lets the outer 3 to 4 Å of each crystal mix, which for a reactive metal can take up most or all of the contact, as that may be only 11 Å thick", "the search is short and can miss the lowest arrangement, and the barriers have no image lowering or band bending", "the k-mesh is shifted to leave out the zone's centre, so states at a band's very edge aren't sampled; a negative barrier means that the Fermi level lies in the band, and its size is rough", "VASP supplied the band edges' small steps from the k-mesh to the true extrema, and the spin–orbit shift"], "caution": "Some of these results are doubtful; see the notes after them.", "electron_barrier_eV": 0.6, "hole_barrier_eV": 0.52, "hse06_band_gap_eV": 1.12, "interface_energy_J_per_m2": 0.79, "interface_energy_with_no_reservoir_J_per_m2": 0.86, "values_are": "means over the cells", "cells_without_a_result": 0, "barrier_standard_error_eV": 0.07, "barrier_standard_error_is": "from the 0.14 eV by which such a contact's cells usually scatter", "chemical_potentials_against_the_elements_eV": {"Si": 0.0, "Nb": -0.25, "Au": -0.13}, "cells": [{"contact_face": "(11-20)", "contact_strains_percent": [-0.8, -4.7], "area_angstrom2": 41.8, "formula": "Au23Nb13Si55", "electron_barrier_eV": 0.64, "hole_barrier_eV": 0.48, "interface_energy_J_per_m2": 0.66, "rough_electron_barriers_at_the_semiconductors_upper_and_lower_faces_from_the_field_in_its_middle_eV": [0.75, 0.53], "k_mesh": [6, 4, 1], "largest_force_eV_per_angstrom": 0.111, "relaxation_settled": true, "thickest_mixed_layer_angstrom": 5.0, "contact_atoms": 36, "contact_atoms_over_3.6_angstrom_from_the_semiconductors": 12, "structure_from_the_learned_potential": {"lattice_angstrom": [[0.0, 5.44, 0.0], [-7.693, 0.0, 0.0], [0.163, 0.666, 41.061]], "species": ["Si", "Au", "Nb", "Au", "Nb", "Au", "Si", "Au", "Au", "Au", "Nb", "Si", "Nb", "Si", "Nb", "Au", "Si", "Si", "Si", "Si", "Si", "Si", "Si", "Si", "Si", "Si", "Si", "Si", "Si", "Si", "Si", "Si", "Si", "Si", "Si", "Si", "Si", "Si", "Si", "Si", "Si", "Si", "Si", "Si", "Si", "Si", "Si", "Si", "Si", "Si", "Si", "Si", "Si", "Si", "Si", "Si", "Si", "Si", "Si", "Si", "Si", "Si", "Si", "Si", "Si", "Au", "Si", "Au", "Au", "Au", "Nb", "Nb", "Si", "Au", "Au", "Au", "Nb", "Au", "Nb", "Nb", "Nb", "Au", "Au", "Au", "Au", "Nb", "Nb", "Au", "Au", "Au", "Au"], "cartesian_positions_angstrom": [[-2.467, 4.215, -18.082], [-0.039, 4.275, -17.969], [-4.905, 2.886, -17.978], [-2.401, 1.484, -17.991], [-4.944, 0.121, -17.964], [-7.418, 1.551, -17.968], [-6.209, 1.679, -15.8], [-6.166, 4.181, -15.678], [-3.219, 4.106, -15.699], [-3.81, 1.331, -15.587], [-0.941, 0.478, -15.6], [-2.149, 2.455, -14.198], [-7.396, 2.405, -13.6], [-7.065, 5.19, -13.608], [-1.99, 5.154, -13.267], [-4.83, 0.656, -13.012], [-1.929, 2.627, -11.768], [-5.667, 2.597, -11.601], [-3.946, 4.238, -11.608], [-0.043, 4.106, -11.55], [-1.941, 1.375, -9.698], [-7.672, 5.466, -9.621], [-5.739, 1.376, -9.59], [-3.839, 5.424, -9.579], [-1.914, 2.718, -7.732], [-0.001, 4.088, -7.7], [-5.769, 2.733, -7.675], [-3.832, 4.073, -7.668], [-5.769, 1.359, -5.764], [-1.917, 1.364, -5.786], [-3.84, 0.006, -5.761], [-0.001, 0.003, -5.77], [-3.846, 4.08, -3.846], [0.0, 4.08, -3.846], [-1.923, 2.72, -3.846], [-5.77, 2.72, -3.846], [-1.923, 1.36, -1.923], [-5.77, 1.36, -1.923], [0.0, 0.0, -1.923], [-3.846, 0.0, -1.923], [0.0, 4.08, 0.0], [-3.846, 4.08, 0.0], [-5.77, 2.72, 0.0], [-1.923, 2.72, 0.0], [-5.77, 1.36, 1.923], [-1.923, 1.36, 1.923], [-3.846, 0.0, 1.923], [0.0, 0.0, 1.923], [-3.846, 4.08, 3.846], [0.0, 4.08, 3.846], [-1.923, 2.72, 3.846], [-5.77, 2.72, 3.846], [-1.921, 1.37, 5.793], [-5.779, 1.355, 5.765], [-0.014, 0.0, 5.764], [-3.841, -0.001, 5.77], [-3.828, 4.028, 7.66], [-5.8, 2.757, 7.659], [-0.03, 4.117, 7.713], [-1.905, 2.686, 7.768], [-3.814, 0.02, 9.495], [-5.787, 1.301, 9.489], [-0.042, 5.407, 9.69], [-1.925, 1.412, 9.785], [-5.479, 2.285, 11.579], [-7.307, 4.068, 11.616], [-3.932, 4.582, 11.66], [-2.774, 2.336, 11.919], [-2.099, 5.073, 13.32], [-7.6, 2.072, 13.636], [-4.864, 0.773, 13.649], [-4.998, 3.536, 13.706], [-7.36, 4.995, 13.892], [-3.296, 2.17, 15.581], [-3.361, 4.885, 15.814], [-5.983, 2.17, 16.013], [-0.862, 3.559, 16.003], [-6.016, 4.896, 16.053], [-0.872, 0.821, 16.033], [-4.787, 3.549, 18.347], [-4.788, 0.819, 18.363], [-7.337, 4.908, 18.395], [-7.352, 2.188, 18.352], [-2.286, 4.903, 18.326], [-2.303, 2.184, 18.174], [-0.92, 3.53, 20.708], [-0.914, 0.85, 20.699], [-3.437, 4.918, 20.768], [-3.429, 2.198, 20.628], [-6.081, 4.898, 20.788], [-6.053, 2.18, 20.703]]}, "structure_relaxed_in_r2scan": {"lattice_angstrom": [[0.0, 5.44, 0.0], [-7.693, 0.0, 0.0], [0.143, 0.618, 41.09]], "species": ["Si", "Au", "Nb", "Au", "Nb", "Au", "Si", "Au", "Au", "Au", "Nb", "Si", "Nb", "Si", "Nb", "Au", "Si", "Si", "Si", "Si", "Si", "Si", "Si", "Si", "Si", "Si", "Si", "Si", "Si", "Si", "Si", "Si", "Si", "Si", "Si", "Si", "Si", "Si", "Si", "Si", "Si", "Si", "Si", "Si", "Si", "Si", "Si", "Si", "Si", "Si", "Si", "Si", "Si", "Si", "Si", "Si", "Si", "Si", "Si", "Si", "Si", "Si", "Si", "Si", "Si", "Au", "Si", "Au", "Au", "Au", "Nb", "Nb", "Si", "Au", "Au", "Au", "Nb", "Au", "Nb", "Nb", "Nb", "Au", "Au", "Au", "Au", "Nb", "Nb", "Au", "Au", "Au", "Au"], "cartesian_positions_angstrom": [[-2.565, 4.281, -17.962], [-0.114, 4.239, -17.963], [-5.046, 2.894, -17.977], [-2.55, 1.547, -17.98], [-5.07, 0.133, -17.936], [-7.569, 1.525, -17.981], [-6.381, 1.627, -15.816], [-6.286, 4.156, -15.636], [-3.44, 4.226, -15.588], [-3.964, 1.471, -15.573], [-1.089, 0.43, -15.61], [-2.073, 2.546, -14.448], [-7.436, 2.386, -13.499], [-7.091, 5.212, -13.59], [-1.989, 5.277, -13.233], [-4.825, 0.641, -12.99], [-2.011, 2.541, -11.861], [-5.621, 2.597, -11.61], [-3.894, 4.198, -11.616], [-0.096, 4.072, -11.549], [-1.909, 1.392, -9.703], [-7.664, 5.45, -9.637], [-5.708, 1.344, -9.622], [-3.785, 5.402, -9.596], [-1.898, 2.71, -7.726], [0.015, 4.079, -7.708], [-5.751, 2.714, -7.7], [-3.816, 4.068, -7.672], [-5.761, 1.359, -5.771], [-1.908, 1.36, -5.784], [-3.833, 0.0, -5.765], [0.011, -0.004, -5.776], [-3.846, 4.08, -3.846], [0.0, 4.08, -3.846], [-1.923, 2.72, -3.846], [-5.77, 2.72, -3.846], [-1.923, 1.36, -1.923], [-5.77, 1.36, -1.923], [0.0, 0.0, -1.923], [-3.846, 0.0, -1.923], [0.0, 4.08, 0.0], [-3.846, 4.08, 0.0], [-5.77, 2.72, 0.0], [-1.923, 2.72, 0.0], [-5.77, 1.36, 1.923], [-1.923, 1.36, 1.923], [-3.846, 0.0, 1.923], [0.0, 0.0, 1.923], [-3.846, 4.08, 3.846], [0.0, 4.08, 3.846], [-1.923, 2.72, 3.846], [-5.77, 2.72, 3.846], [-1.879, 1.368, 5.777], [-5.746, 1.356, 5.768], [0.024, -0.0, 5.766], [-3.804, 0.004, 5.777], [-3.769, 4.014, 7.657], [-5.749, 2.771, 7.65], [0.037, 4.144, 7.727], [-1.831, 2.69, 7.733], [-3.777, 0.003, 9.49], [-5.671, 1.388, 9.523], [0.102, 5.426, 9.727], [-1.849, 1.347, 9.691], [-4.797, 2.235, 11.55], [-7.258, 3.926, 11.562], [-4.101, 4.772, 11.719], [-2.3, 2.812, 11.522], [-2.3, 4.794, 13.546], [-7.655, 2.089, 13.671], [-5.068, 0.785, 13.725], [-5.091, 3.514, 13.747], [-7.513, 4.953, 13.79], [-3.476, 2.154, 15.639], [-3.578, 4.879, 15.959], [-6.155, 2.141, 16.066], [-1.04, 3.515, 16.028], [-6.24, 4.861, 16.037], [-1.041, 0.788, 16.012], [-4.944, 3.507, 18.38], [-4.949, 0.781, 18.387], [-7.482, 4.864, 18.428], [-7.502, 2.144, 18.403], [-2.433, 4.864, 18.406], [-2.45, 2.144, 18.214], [-1.045, 3.481, 20.762], [-1.042, 0.8, 20.752], [-3.54, 4.888, 20.876], [-3.566, 2.167, 20.665], [-6.192, 4.856, 20.804], [-6.189, 2.135, 20.744]]}}, {"contact_face": "(11-21)", "contact_strains_percent": [0.8, -4.7], "area_angstrom2": 83.7, "formula": "Au42Nb24Si98", "electron_barrier_eV": 0.59, "hole_barrier_eV": 0.53, "interface_energy_J_per_m2": 0.82, "rough_electron_barriers_at_the_semiconductors_upper_and_lower_faces_from_the_field_in_its_middle_eV": [0.77, 0.41], "k_mesh": [4, 4, 1], "largest_force_eV_per_angstrom": 0.102, "relaxation_settled": true, "thickest_mixed_layer_angstrom": 3.6, "contact_atoms": 66, "contact_atoms_over_3.6_angstrom_from_the_semiconductors": 22, "structure_from_the_learned_potential": {"lattice_angstrom": [[-7.693, 0.0, 0.0], [-3.846, -10.879, 0.0], [-2.097, 4.128, 36.886]], "species": ["Au", "Au", "Au", "Au", "Au", "Au", "Nb", "Nb", "Nb", "Si", "Au", "Au", "Au", "Si", "Nb", "Nb", "Nb", "Nb", "Si", "Si", "Au", "Au", "Au", "Nb", "Si", "Si", "Si", "Si", "Si", "Si", "Si", "Si", "Si", "Si", "Si", "Si", "Si", "Si", "Si", "Si", "Si", "Si", "Si", "Si", "Si", "Si", "Si", "Si", "Si", "Si", "Si", "Si", "Si", "Si", "Si", "Si", "Si", "Si", "Si", "Si", "Si", "Si", "Si", "Si", "Si", "Si", "Si", "Si", "Si", "Si", "Si", "Si", "Si", "Si", "Si", "Si", "Si", "Si", "Si", "Si", "Si", "Si", "Si", "Si", "Si", "Si", "Si", "Si", "Si", "Si", "Si", "Si", "Si", "Si", "Si", "Si", "Si", "Si", "Si", "Si", "Si", "Si", "Si", "Si", "Si", "Si", "Si", "Si", "Si", "Si", "Si", "Si", "Au", "Au", "Si", "Si", "Nb", "Au", "Au", "Au", "Si", "Au", "Au", "Si", "Si", "Nb", "Nb", "Nb", "Au", "Au", "Au", "Au", "Au", "Si", "Nb", "Nb", "Nb", "Au", "Au", "Au", "Au", "Au", "Au", "Nb", "Nb", "Nb", "Au", "Au", "Au", "Au", "Au", "Au", "Nb", "Nb", "Nb", "Au", "Au", "Au", "Au", "Au", "Au", "Nb", "Nb", "Nb"], "cartesian_positions_angstrom": [[-2.952, -4.479, -14.862], [-9.118, -8.133, -14.86], [-6.838, -1.028, -14.742], [-1.827, -0.69, -14.755], [-5.556, -4.722, -14.478], [-6.329, -7.676, -14.064], [-4.263, -2.067, -14.127], [-3.999, -9.255, -14.092], [-8.309, -5.575, -13.878], [-6.912, -3.266, -13.058], [-8.987, -10.347, -13.12], [-1.668, -2.952, -12.954], [-3.272, -6.69, -13.021], [-6.498, -9.964, -12.91], [-0.333, -0.367, -12.198], [-6.375, -5.724, -11.827], [-8.26, -7.696, -11.934], [-4.376, -3.826, -11.796], [-5.635, -1.57, -11.83], [-10.513, -8.98, -11.665], [-5.229, -8.286, -11.393], [-3.162, -1.151, -11.431], [-9.506, -5.265, -11.067], [-7.42, -2.77, -10.475], [-4.054, -6.119, -10.212], [-2.398, -3.099, -10.103], [-7.622, -5.758, -9.638], [-5.6, -4.334, -9.543], [-7.5, -0.023, -9.604], [-9.453, -9.412, -9.552], [-7.55, -10.767, -9.468], [-5.591, -9.552, -9.364], [-3.837, -6.739, -7.834], [-5.729, -2.792, -7.713], [-1.957, -2.677, -7.787], [-7.652, -1.431, -7.72], [-3.864, -1.322, -7.64], [-7.676, -6.823, -7.588], [-9.621, -8.106, -7.64], [-5.708, -8.109, -7.57], [-9.632, -9.515, -5.76], [-5.745, -9.547, -5.735], [-5.762, -4.092, -5.759], [-1.924, -4.055, -5.833], [-7.696, -5.408, -5.741], [-3.832, -5.432, -5.835], [-3.86, 0.022, -5.731], [0.02, -0.034, -5.783], [-7.693, -6.8, -3.846], [-3.846, -6.8, -3.846], [-3.846, -1.36, -3.846], [-7.693, -1.36, -3.846], [-5.77, -2.72, -3.846], [-1.923, -2.72, -3.846], [-5.77, -8.159, -3.846], [-9.616, -8.159, -3.846], [-5.77, -4.08, -1.923], [-1.923, -4.08, -1.923], [-5.77, -9.519, -1.923], [-9.616, -9.519, -1.923], [-3.846, 0.0, -1.923], [0.0, 0.0, -1.923], [-3.846, -5.44, -1.923], [-7.693, -5.44, -1.923], [-3.846, -1.36, 0.0], [-7.693, -1.36, 0.0], [-3.846, -6.8, 0.0], [-7.693, -6.8, 0.0], [-5.77, -8.159, 0.0], [-9.616, -8.159, 0.0], [-1.923, -2.72, 0.0], [-5.77, -2.72, 0.0], [-5.77, -9.519, 1.923], [-9.616, -9.519, 1.923], [-1.923, -4.08, 1.923], [-5.77, -4.08, 1.923], [-3.846, -5.44, 1.923], [-7.693, -5.44, 1.923], [0.0, 0.0, 1.923], [-3.846, 0.0, 1.923], [-3.846, -6.8, 3.846], [-7.693, -6.8, 3.846], [-7.693, -1.36, 3.846], [-3.846, -1.36, 3.846], [-1.923, -2.72, 3.846], [-5.77, -2.72, 3.846], [-9.616, -8.159, 3.846], [-5.77, -8.159, 3.846], [-1.942, -4.125, 5.768], [-5.779, -4.13, 5.731], [-9.61, -9.472, 5.798], [-5.762, -9.477, 5.793], [0.0, 0.032, 5.748], [-3.835, 0.05, 5.733], [-7.703, -5.476, 5.804], [-3.865, -5.489, 5.805], [-3.835, -1.406, 7.557], [-7.715, -1.429, 7.572], [-5.764, -2.721, 7.586], [-9.603, -8.104, 7.745], [-5.807, -8.184, 7.783], [-3.872, -6.8, 7.8], [-1.926, -2.784, 7.699], [-7.659, -6.72, 7.836], [-9.738, -9.626, 9.53], [-0.08, -0.171, 9.514], [-4.062, -0.282, 9.58], [-5.9, -9.714, 9.624], [-3.818, -5.346, 9.69], [-5.606, -3.811, 9.639], [-1.854, -4.037, 9.724], [-7.53, -5.281, 9.795], [-4.88, -1.935, 11.273], [-10.513, -8.385, 11.435], [-7.484, -1.451, 11.481], [-5.416, -8.528, 11.627], [-7.866, -9.665, 11.682], [-7.32, -6.731, 11.724], [-1.922, -2.758, 11.749], [-4.361, -6.173, 11.912], [-4.909, -3.962, 12.849], [-7.36, -4.163, 12.928], [-5.036, -10.902, 12.952], [-9.064, -7.652, 13.253], [-3.758, -0.453, 13.509], [-2.435, -5.274, 13.904], [-6.418, -1.575, 13.869], [-6.576, -8.775, 13.983], [-9.276, -9.75, 14.599], [-4.912, -6.473, 14.602], [-1.199, -2.711, 14.697], [-3.839, -2.7, 14.596], [-7.574, -6.278, 14.823], [-3.912, -10.144, 14.99], [-6.357, -3.74, 15.657], [-10.157, -7.25, 15.758], [-2.524, -0.194, 15.804], [-7.686, -8.513, 16.612], [-7.658, -1.195, 16.56], [-3.85, -4.8, 16.467], [-4.989, -8.537, 16.492], [-5.026, -1.194, 16.527], [-8.898, -4.796, 16.595], [-2.508, -2.318, 17.517], [-6.326, -5.929, 17.446], [-10.18, -9.574, 17.617], [-7.66, -10.624, 18.418], [-7.667, -3.302, 18.406], [-3.803, -6.994, 18.359], [-5.043, -10.69, 18.487], [-5.047, -3.362, 18.373], [-8.816, -6.893, 18.469], [-2.56, -4.43, 19.213], [-6.319, -8.054, 19.313], [-6.331, -0.8, 19.335], [-3.746, -1.871, 20.201], [-7.81, -5.229, 20.433], [-3.792, -9.184, 20.259], [-1.129, -1.985, 20.431], [-5.095, -5.519, 20.225], [-8.826, -9.06, 20.236], [-2.579, -6.628, 20.998], [-6.338, -10.19, 21.139], [-6.194, -2.894, 21.055]]}, "structure_relaxed_in_r2scan": {"lattice_angstrom": [[-7.693, 0.0, 0.0], [-3.846, -10.879, 0.0], [-2.254, 4.115, 36.828]], "species": ["Au", "Au", "Au", "Au", "Au", "Au", "Nb", "Nb", "Nb", "Si", "Au", "Au", "Au", "Si", "Nb", "Nb", "Nb", "Nb", "Si", "Si", "Au", "Au", "Au", "Nb", "Si", "Si", "Si", "Si", "Si", "Si", "Si", "Si", "Si", "Si", "Si", "Si", "Si", "Si", "Si", "Si", "Si", "Si", "Si", "Si", "Si", "Si", "Si", "Si", "Si", "Si", "Si", "Si", "Si", "Si", "Si", "Si", "Si", "Si", "Si", "Si", "Si", "Si", "Si", "Si", "Si", "Si", "Si", "Si", "Si", "Si", "Si", "Si", "Si", "Si", "Si", "Si", "Si", "Si", "Si", "Si", "Si", "Si", "Si", "Si", "Si", "Si", "Si", "Si", "Si", "Si", "Si", "Si", "Si", "Si", "Si", "Si", "Si", "Si", "Si", "Si", "Si", "Si", "Si", "Si", "Si", "Si", "Si", "Si", "Si", "Si", "Si", "Si", "Au", "Au", "Si", "Si", "Nb", "Au", "Au", "Au", "Si", "Au", "Au", "Si", "Si", "Nb", "Nb", "Nb", "Au", "Au", "Au", "Au", "Au", "Si", "Nb", "Nb", "Nb", "Au", "Au", "Au", "Au", "Au", "Au", "Nb", "Nb", "Nb", "Au", "Au", "Au", "Au", "Au", "Au", "Nb", "Nb", "Nb", "Au", "Au", "Au", "Au", "Au", "Au", "Nb", "Nb", "Nb"], "cartesian_positions_angstrom": [[-2.857, -4.46, -14.747], [-9.17, -8.068, -14.794], [-6.657, -0.965, -14.718], [-1.631, -0.714, -14.741], [-5.492, -4.549, -14.595], [-6.475, -7.964, -14.363], [-4.1, -1.921, -13.988], [-3.982, -9.177, -14.061], [-8.109, -5.542, -13.834], [-6.63, -3.138, -13.004], [-8.92, -10.269, -13.055], [-1.429, -2.998, -12.961], [-3.206, -6.65, -12.972], [-6.432, -10.174, -12.9], [-0.096, -0.421, -12.208], [-6.03, -5.824, -11.984], [-8.052, -7.566, -11.984], [-4.177, -3.778, -11.822], [-5.347, -1.433, -11.586], [-10.337, -8.799, -11.642], [-5.166, -8.392, -11.496], [-2.738, -1.298, -11.29], [-9.483, -5.292, -11.022], [-7.344, -2.738, -10.537], [-4.015, -6.1, -10.157], [-2.308, -3.275, -9.867], [-7.469, -5.831, -9.817], [-5.523, -4.328, -9.605], [-7.709, -0.099, -9.56], [-9.652, -9.573, -9.499], [-7.693, -10.868, -9.523], [-5.748, -9.554, -9.451], [-3.841, -6.772, -7.824], [-5.808, -2.801, -7.751], [-2.054, -2.71, -7.623], [-7.753, -1.463, -7.658], [-3.948, -1.334, -7.621], [-7.662, -6.807, -7.69], [-9.61, -8.121, -7.68], [-5.734, -8.136, -7.621], [-9.644, -9.491, -5.766], [-5.769, -9.54, -5.748], [-5.787, -4.094, -5.777], [-1.964, -4.111, -5.756], [-7.711, -5.434, -5.78], [-3.871, -5.461, -5.826], [-3.89, 0.03, -5.732], [0.006, -0.017, -5.773], [-7.693, -6.8, -3.846], [-3.846, -6.8, -3.846], [-3.846, -1.36, -3.846], [-7.693, -1.36, -3.846], [-5.77, -2.72, -3.846], [-1.923, -2.72, -3.846], [-5.77, -8.159, -3.846], [-9.616, -8.159, -3.846], [-5.77, -4.08, -1.923], [-1.923, -4.08, -1.923], [-5.77, -9.519, -1.923], [-9.616, -9.519, -1.923], [-3.846, 0.0, -1.923], [0.0, 0.0, -1.923], [-3.846, -5.44, -1.923], [-7.693, -5.44, -1.923], [-3.846, -1.36, 0.0], [-7.693, -1.36, 0.0], [-3.846, -6.8, 0.0], [-7.693, -6.8, 0.0], [-5.77, -8.159, 0.0], [-9.616, -8.159, 0.0], [-1.923, -2.72, 0.0], [-5.77, -2.72, 0.0], [-5.77, -9.519, 1.923], [-9.616, -9.519, 1.923], [-1.923, -4.08, 1.923], [-5.77, -4.08, 1.923], [-3.846, -5.44, 1.923], [-7.693, -5.44, 1.923], [0.0, 0.0, 1.923], [-3.846, 0.0, 1.923], [-3.846, -6.8, 3.846], [-7.693, -6.8, 3.846], [-7.693, -1.36, 3.846], [-3.846, -1.36, 3.846], [-1.923, -2.72, 3.846], [-5.77, -2.72, 3.846], [-9.616, -8.159, 3.846], [-5.77, -8.159, 3.846], [-1.933, -4.137, 5.754], [-5.766, -4.126, 5.732], [-9.598, -9.469, 5.803], [-5.757, -9.472, 5.795], [0.007, 0.036, 5.752], [-3.823, 0.052, 5.737], [-7.688, -5.478, 5.811], [-3.859, -5.493, 5.808], [-3.809, -1.392, 7.567], [-7.702, -1.448, 7.563], [-5.734, -2.714, 7.581], [-9.588, -8.091, 7.746], [-5.792, -8.184, 7.79], [-3.86, -6.795, 7.811], [-1.923, -2.798, 7.67], [-7.636, -6.71, 7.853], [-9.724, -9.625, 9.511], [-0.064, -0.157, 9.48], [-4.083, -0.272, 9.589], [-5.882, -9.724, 9.62], [-3.826, -5.361, 9.715], [-5.564, -3.783, 9.64], [-1.849, -4.062, 9.68], [-7.492, -5.22, 9.793], [-4.859, -1.97, 11.331], [-10.483, -8.305, 11.379], [-7.477, -1.411, 11.46], [-5.383, -8.564, 11.621], [-7.832, -9.658, 11.715], [-7.318, -6.753, 11.644], [-1.952, -2.506, 11.466], [-4.416, -6.164, 11.956], [-5.035, -3.989, 12.963], [-7.525, -4.222, 12.87], [-5.111, -11.044, 12.978], [-9.043, -7.698, 13.259], [-3.786, -0.551, 13.43], [-2.506, -5.39, 13.976], [-6.451, -1.67, 13.886], [-6.5, -8.784, 13.977], [-9.215, -9.831, 14.565], [-5.001, -6.412, 14.667], [-1.253, -2.754, 14.692], [-3.882, -2.712, 14.689], [-7.644, -6.327, 14.826], [-3.913, -10.078, 14.894], [-6.422, -3.782, 15.645], [-10.216, -7.343, 15.742], [-2.613, -0.234, 15.8], [-7.72, -8.551, 16.625], [-7.75, -1.135, 16.493], [-3.877, -4.809, 16.542], [-5.018, -8.555, 16.502], [-5.119, -1.191, 16.561], [-8.926, -4.831, 16.623], [-2.568, -2.355, 17.558], [-6.376, -5.982, 17.475], [-10.224, -9.623, 17.61], [-7.707, -10.638, 18.434], [-7.712, -3.244, 18.36], [-3.853, -6.99, 18.375], [-5.086, -10.644, 18.461], [-5.105, -3.358, 18.4], [-8.899, -6.951, 18.448], [-2.56, -4.356, 19.239], [-6.376, -8.016, 19.252], [-6.39, -0.777, 19.365], [-3.842, -1.846, 20.228], [-7.755, -5.309, 20.279], [-3.816, -9.148, 20.241], [-1.217, -1.919, 20.35], [-5.088, -5.51, 20.239], [-8.88, -9.08, 20.256], [-2.55, -6.49, 20.99], [-6.385, -10.075, 21.046], [-6.338, -2.849, 21.079]]}}, {"contact_face": "(10-10)", "contact_strains_percent": [3.1, -0.8], "area_angstrom2": 104.6, "formula": "Au57Nb24Si122", "electron_barrier_eV": 0.61, "hole_barrier_eV": 0.51, "interface_energy_J_per_m2": 0.85, "k_mesh": [6, 2, 1], "largest_force_eV_per_angstrom": 0.096, "relaxation_settled": true, "thickest_mixed_layer_angstrom": 0.2, "contact_atoms": 81, "contact_atoms_over_3.6_angstrom_from_the_semiconductors": 48, "structure_from_the_learned_potential": {"lattice_angstrom": [[0.0, 5.44, 0.0], [-19.232, 0.0, 0.0], [-1.412, -0.001, 36.849]], "species": ["Au", "Au", "Au", "Au", "Au", "Au", "Au", "Au", "Nb", "Nb", "Nb", "Nb", "Nb", "Nb", "Nb", "Nb", "Au", "Au", "Au", "Au", "Au", "Au", "Au", "Au", "Si", "Si", "Si", "Si", "Si", "Si", "Si", "Au", "Si", "Si", "Si", "Si", "Si", "Si", "Si", "Si", "Si", "Si", "Si", "Si", "Si", "Si", "Si", "Si", "Si", "Si", "Si", "Si", "Si", "Si", "Si", "Si", "Si", "Si", "Si", "Si", "Si", "Si", "Si", "Si", "Si", "Si", "Si", "Si", "Si", "Si", "Si", "Si", "Si", "Si", "Si", "Si", "Si", "Si", "Si", "Si", "Si", "Si", "Si", "Si", "Si", "Si", "Si", "Si", "Si", "Si", "Si", "Si", "Si", "Si", "Si", "Si", "Si", "Si", "Si", "Si", "Si", "Si", "Si", "Si", "Si", "Si", "Si", "Si", "Si", "Si", "Si", "Si", "Si", "Si", "Si", "Si", "Si", "Si", "Si", "Si", "Si", "Si", "Si", "Si", "Si", "Si", "Si", "Si", "Si", "Si", "Si", "Si", "Si", "Si", "Si", "Si", "Si", "Si", "Si", "Si", "Si", "Si", "Si", "Si", "Si", "Si", "Si", "Au", "Au", "Au", "Au", "Au", "Au", "Au", "Au", "Au", "Au", "Au", "Au", "Au", "Au", "Au", "Au", "Nb", "Nb", "Nb", "Nb", "Nb", "Nb", "Nb", "Nb", "Au", "Au", "Au", "Au", "Au", "Au", "Au", "Au", "Au", "Au", "Au", "Au", "Au", "Au", "Au", "Au", "Nb", "Nb", "Nb", "Nb", "Nb", "Nb", "Nb", "Nb", "Au", "Au", "Au", "Au", "Au", "Au", "Au", "Au"], "cartesian_positions_angstrom": [[-1.437, 4.739, -15.423], [-11.053, 2.031, -15.402], [-6.329, 4.768, -15.374], [-15.949, 2.005, -15.34], [-6.247, 2.041, -15.0], [-15.876, 4.733, -14.995], [-1.493, 2.015, -15.012], [-11.116, 4.756, -14.952], [-13.505, 3.401, -14.001], [-3.87, 3.364, -14.036], [-3.871, 0.625, -14.032], [-18.31, 3.392, -13.945], [-8.679, 3.409, -13.93], [-13.51, 0.645, -13.892], [-18.307, 0.683, -13.855], [-8.682, 0.688, -13.843], [-11.198, 2.044, -12.719], [-1.604, 4.766, -12.732], [-6.122, 4.768, -12.692], [-15.768, 2.051, -12.657], [-6.539, 2.034, -12.131], [-16.096, 4.785, -12.122], [-1.251, 2.029, -12.123], [-10.918, 4.779, -12.055], [-13.526, 4.701, -11.669], [-8.393, 4.607, -11.616], [-13.461, 2.281, -11.641], [-18.036, 2.201, -11.614], [-18.594, 4.588, -11.622], [-8.978, 2.22, -11.599], [-3.851, 4.567, -11.656], [-3.898, 2.075, -11.465], [-15.383, 5.416, -9.76], [-11.507, 5.436, -9.726], [-1.88, 1.382, -9.724], [-5.801, 1.387, -9.717], [-17.321, 1.378, -9.52], [-7.72, 5.428, -9.506], [-13.45, 1.325, -9.522], [-19.198, 5.42, -9.5], [-9.589, 1.394, -9.483], [-3.838, 0.038, -9.518], [-15.378, 4.115, -7.767], [-11.536, 4.12, -7.753], [-1.912, 2.686, -7.744], [-5.772, 2.69, -7.738], [-13.457, 2.767, -7.682], [-17.283, 2.756, -7.648], [-7.673, 4.051, -7.636], [-0.004, 4.038, -7.638], [-9.626, 2.774, -7.625], [-3.841, 4.031, -7.666], [-13.461, 1.381, -5.774], [-9.622, 1.357, -5.756], [-5.758, 1.358, -5.782], [-1.926, 1.356, -5.785], [-17.295, 1.356, -5.762], [-11.548, 0.006, -5.788], [-7.685, 0.01, -5.755], [-3.843, -0.015, -5.77], [0.0, 0.005, -5.759], [-15.372, 0.001, -5.796], [-11.539, 4.08, -3.846], [-7.693, 4.08, -3.846], [-3.846, 4.08, -3.846], [0.0, 4.08, -3.846], [-15.386, 4.08, -3.846], [-9.616, 2.72, -3.846], [-5.77, 2.72, -3.846], [-1.923, 2.72, -3.846], [-17.309, 2.72, -3.846], [-13.462, 2.72, -3.846], [-9.616, 1.36, -1.923], [-5.77, 1.36, -1.923], [-1.923, 1.36, -1.923], [-17.309, 1.36, -1.923], [-13.462, 1.36, -1.923], [-7.693, 0.0, -1.923], [-3.846, 0.0, -1.923], [-19.232, 0.0, -1.923], [-15.386, 0.0, -1.923], [-11.539, 0.0, -1.923], [-7.693, 4.08, 0.0], [-3.846, 4.08, 0.0], [0.0, 4.08, 0.0], [-15.386, 4.08, 0.0], [-11.539, 4.08, 0.0], [-5.77, 2.72, 0.0], [-1.923, 2.72, 0.0], [-17.309, 2.72, 0.0], [-13.462, 2.72, 0.0], [-9.616, 2.72, 0.0], [-5.77, 1.36, 1.923], [-1.923, 1.36, 1.923], [-17.309, 1.36, 1.923], [-13.462, 1.36, 1.923], [-9.616, 1.36, 1.923], [-3.846, 0.0, 1.923], [-19.232, 0.0, 1.923], [-15.386, 0.0, 1.923], [-11.539, 0.0, 1.923], [-7.693, 0.0, 1.923], [-3.846, 4.08, 3.846], [0.0, 4.08, 3.846], [-15.386, 4.08, 3.846], [-11.539, 4.08, 3.846], [-7.693, 4.08, 3.846], [-1.923, 2.72, 3.846], [-17.309, 2.72, 3.846], [-13.462, 2.72, 3.846], [-9.616, 2.72, 3.846], [-5.77, 2.72, 3.846], [-1.928, 1.365, 5.788], [-17.341, 1.387, 5.787], [-13.477, 1.347, 5.737], [-9.591, 1.342, 5.772], [-5.761, 1.354, 5.785], [-0.016, 0.002, 5.787], [-15.419, 0.015, 5.774], [-11.532, 0.008, 5.739], [-7.669, -0.032, 5.786], [-3.85, -0.01, 5.789], [-11.519, 4.038, 7.607], [-13.498, 2.754, 7.606], [-7.649, 4.021, 7.71], [-17.366, 2.768, 7.713], [-3.853, 4.059, 7.719], [-1.931, 2.73, 7.718], [-15.432, 4.106, 7.707], [-9.584, 2.684, 7.707], [-0.054, 4.165, 7.779], [-5.728, 2.624, 7.779], [-11.523, 0.046, 9.437], [-13.499, 1.303, 9.434], [-7.68, 5.368, 9.637], [-17.34, 1.413, 9.639], [-9.58, 1.358, 9.676], [-15.439, -0.012, 9.677], [-3.733, 5.261, 9.758], [-2.052, 1.516, 9.749], [-5.705, 1.219, 9.754], [-0.082, 0.121, 9.76], [-2.883, 3.387, 11.204], [-11.608, 4.056, 11.258], [-13.418, 2.738, 11.251], [-7.57, 3.806, 11.431], [-17.451, 2.961, 11.447], [-0.333, 4.132, 11.692], [-5.457, 2.64, 11.689], [-9.694, 2.596, 11.761], [-15.334, 4.193, 11.766], [-5.054, 5.307, 12.419], [-0.721, 1.465, 12.449], [-10.118, 5.323, 12.649], [-14.89, 1.464, 12.648], [-12.048, 2.033, 13.44], [-12.969, 4.751, 13.448], [-3.316, 2.058, 13.425], [-2.464, 4.72, 13.437], [-7.635, 2.1, 13.612], [-17.396, 4.652, 13.629], [-17.421, 1.917, 13.664], [-7.587, 4.836, 13.654], [-0.479, 3.255, 14.957], [-5.305, 3.507, 14.928], [-10.041, 3.528, 14.992], [-14.981, 3.247, 14.99], [-0.44, 0.542, 15.067], [-5.342, 0.784, 15.036], [-15.036, 0.47, 15.133], [-9.997, 0.853, 15.146], [-7.684, 2.141, 16.347], [-2.89, 2.016, 16.159], [-17.335, 1.917, 16.394], [-12.494, 2.034, 16.178], [-7.709, 4.854, 16.381], [-2.874, 4.734, 16.17], [-17.33, 4.629, 16.368], [-12.512, 4.75, 16.179], [-10.136, 2.132, 17.658], [-5.247, 2.098, 17.609], [-0.548, 1.953, 17.616], [-14.86, 1.935, 17.586], [-10.157, 4.84, 17.642], [-5.239, 4.811, 17.544], [-0.531, 4.666, 17.633], [-14.876, 4.645, 17.663], [-12.517, 0.671, 18.928], [-7.693, 0.727, 18.971], [-2.895, 0.664, 18.905], [-17.309, 0.612, 18.994], [-12.512, 3.398, 18.934], [-7.694, 3.432, 18.965], [-2.893, 3.375, 18.907], [-17.319, 3.343, 18.989], [-9.964, 2.051, 20.346], [-5.283, 2.026, 20.308], [-0.604, 2.019, 20.319], [-14.926, 2.037, 20.271], [-10.241, 4.774, 20.347], [-5.304, 4.748, 20.224], [-0.353, 4.742, 20.329], [-14.893, 4.762, 20.359]]}, "structure_relaxed_in_r2scan": {"lattice_angstrom": [[0.0, 5.44, 0.0], [-19.232, 0.0, 0.0], [-1.425, -0.011, 36.792]], "species": ["Au", "Au", "Au", "Au", "Au", "Au", "Au", "Au", "Nb", "Nb", "Nb", "Nb", "Nb", "Nb", "Nb", "Nb", "Au", "Au", "Au", "Au", "Au", "Au", "Au", "Au", "Si", "Si", "Si", "Si", "Si", "Si", "Si", "Au", "Si", "Si", "Si", "Si", "Si", "Si", "Si", "Si", "Si", "Si", "Si", "Si", "Si", "Si", "Si", "Si", "Si", "Si", "Si", "Si", "Si", "Si", "Si", "Si", "Si", "Si", "Si", "Si", "Si", "Si", "Si", "Si", "Si", "Si", "Si", "Si", "Si", "Si", "Si", "Si", "Si", "Si", "Si", "Si", "Si", "Si", "Si", "Si", "Si", "Si", "Si", "Si", "Si", "Si", "Si", "Si", "Si", "Si", "Si", "Si", "Si", "Si", "Si", "Si", "Si", "Si", "Si", "Si", "Si", "Si", "Si", "Si", "Si", "Si", "Si", "Si", "Si", "Si", "Si", "Si", "Si", "Si", "Si", "Si", "Si", "Si", "Si", "Si", "Si", "Si", "Si", "Si", "Si", "Si", "Si", "Si", "Si", "Si", "Si", "Si", "Si", "Si", "Si", "Si", "Si", "Si", "Si", "Si", "Si", "Si", "Si", "Si", "Si", "Si", "Si", "Au", "Au", "Au", "Au", "Au", "Au", "Au", "Au", "Au", "Au", "Au", "Au", "Au", "Au", "Au", "Au", "Nb", "Nb", "Nb", "Nb", "Nb", "Nb", "Nb", "Nb", "Au", "Au", "Au", "Au", "Au", "Au", "Au", "Au", "Au", "Au", "Au", "Au", "Au", "Au", "Au", "Au", "Nb", "Nb", "Nb", "Nb", "Nb", "Nb", "Nb", "Nb", "Au", "Au", "Au", "Au", "Au", "Au", "Au", "Au"], "cartesian_positions_angstrom": [[-1.452, 4.748, -15.349], [-11.056, 2.025, -15.333], [-6.288, 4.781, -15.312], [-15.917, 1.992, -15.295], [-6.239, 2.055, -15.018], [-15.873, 4.719, -14.998], [-1.481, 2.024, -15.035], [-11.086, 4.75, -15.006], [-13.48, 3.387, -13.946], [-3.861, 3.404, -14.01], [-3.859, 0.628, -13.996], [-18.309, 3.403, -13.888], [-8.649, 3.426, -13.885], [-13.483, 0.648, -13.836], [-18.302, 0.686, -13.842], [-8.659, 0.71, -13.834], [-11.159, 2.085, -12.658], [-1.554, 4.75, -12.67], [-6.16, 4.759, -12.641], [-15.797, 2.079, -12.628], [-6.49, 2.036, -12.117], [-16.01, 4.801, -12.124], [-1.243, 2.025, -12.123], [-10.953, 4.808, -12.125], [-13.482, 4.686, -11.588], [-8.484, 4.638, -11.586], [-13.473, 2.284, -11.604], [-18.08, 2.19, -11.568], [-18.48, 4.627, -11.587], [-8.889, 2.202, -11.567], [-3.852, 4.597, -11.649], [-3.867, 2.102, -11.445], [-15.455, 5.435, -9.751], [-11.481, 5.439, -9.749], [-1.892, 1.368, -9.715], [-5.813, 1.369, -9.713], [-17.364, 1.396, -9.468], [-7.726, 5.408, -9.488], [-13.469, 1.277, -9.522], [-19.215, 5.404, -9.485], [-9.576, 1.402, -9.462], [-3.852, 0.034, -9.496], [-15.39, 4.118, -7.766], [-11.544, 4.12, -7.766], [-1.92, 2.665, -7.735], [-5.783, 2.667, -7.733], [-13.467, 2.761, -7.703], [-17.298, 2.776, -7.615], [-7.677, 4.035, -7.62], [-0.025, 4.032, -7.618], [-9.636, 2.78, -7.61], [-3.851, 4.005, -7.672], [-13.467, 1.389, -5.78], [-9.634, 1.348, -5.753], [-5.76, 1.35, -5.777], [-1.941, 1.349, -5.778], [-17.299, 1.347, -5.754], [-11.562, 0.004, -5.797], [-7.688, 0.015, -5.752], [-3.851, -0.028, -5.774], [-0.012, 0.014, -5.753], [-15.372, 0.003, -5.798], [-11.539, 4.08, -3.846], [-7.693, 4.08, -3.846], [-3.846, 4.08, -3.846], [0.0, 4.08, -3.846], [-15.386, 4.08, -3.846], [-9.616, 2.72, -3.846], [-5.77, 2.72, -3.846], [-1.923, 2.72, -3.846], [-17.309, 2.72, -3.846], [-13.462, 2.72, -3.846], [-9.616, 1.36, -1.923], [-5.77, 1.36, -1.923], [-1.923, 1.36, -1.923], [-17.309, 1.36, -1.923], [-13.462, 1.36, -1.923], [-7.693, 0.0, -1.923], [-3.846, 0.0, -1.923], [-19.232, 0.0, -1.923], [-15.386, 0.0, -1.923], [-11.539, 0.0, -1.923], [-7.693, 4.08, 0.0], [-3.846, 4.08, 0.0], [0.0, 4.08, 0.0], [-15.386, 4.08, 0.0], [-11.539, 4.08, 0.0], [-5.77, 2.72, 0.0], [-1.923, 2.72, 0.0], [-17.309, 2.72, 0.0], [-13.462, 2.72, 0.0], [-9.616, 2.72, 0.0], [-5.77, 1.36, 1.923], [-1.923, 1.36, 1.923], [-17.309, 1.36, 1.923], [-13.462, 1.36, 1.923], [-9.616, 1.36, 1.923], [-3.846, 0.0, 1.923], [-19.232, 0.0, 1.923], [-15.386, 0.0, 1.923], [-11.539, 0.0, 1.923], [-7.693, 0.0, 1.923], [-3.846, 4.08, 3.846], [0.0, 4.08, 3.846], [-15.386, 4.08, 3.846], [-11.539, 4.08, 3.846], [-7.693, 4.08, 3.846], [-1.923, 2.72, 3.846], [-17.309, 2.72, 3.846], [-13.462, 2.72, 3.846], [-9.616, 2.72, 3.846], [-5.77, 2.72, 3.846], [-1.921, 1.361, 5.777], [-17.341, 1.392, 5.79], [-13.476, 1.35, 5.749], [-9.587, 1.339, 5.778], [-5.763, 1.353, 5.78], [-0.009, 0.004, 5.782], [-15.418, 0.019, 5.779], [-11.529, 0.007, 5.75], [-7.664, -0.034, 5.789], [-3.85, -0.003, 5.778], [-11.51, 4.035, 7.626], [-13.496, 2.758, 7.626], [-7.639, 4.017, 7.712], [-17.367, 2.776, 7.718], [-3.85, 4.058, 7.693], [-1.924, 2.737, 7.693], [-15.436, 4.112, 7.717], [-9.571, 2.681, 7.715], [-0.056, 4.179, 7.775], [-5.718, 2.616, 7.771], [-11.507, 0.054, 9.454], [-13.501, 1.299, 9.453], [-7.66, 5.348, 9.652], [-17.347, 1.442, 9.659], [-9.562, 1.353, 9.679], [-15.446, -0.002, 9.683], [-3.704, 5.247, 9.73], [-2.072, 1.547, 9.73], [-5.685, 1.202, 9.738], [-0.093, 0.151, 9.745], [-2.881, 3.401, 11.203], [-11.562, 3.984, 11.215], [-13.449, 2.808, 11.212], [-7.478, 3.792, 11.466], [-17.528, 2.993, 11.479], [-0.359, 4.289, 11.765], [-5.423, 2.493, 11.763], [-9.661, 2.574, 11.783], [-15.348, 4.217, 11.788], [-5.082, 5.187, 12.406], [-0.674, 1.595, 12.435], [-10.153, 5.312, 12.601], [-14.849, 1.478, 12.602], [-12.104, 2.037, 13.431], [-12.903, 4.755, 13.433], [-3.207, 2.042, 13.436], [-2.564, 4.73, 13.452], [-7.604, 2.224, 13.614], [-17.409, 4.564, 13.62], [-17.377, 1.828, 13.63], [-7.618, 4.96, 13.613], [-0.484, 3.291, 14.95], [-5.282, 3.501, 14.917], [-10.037, 3.514, 14.963], [-14.976, 3.27, 14.962], [-0.443, 0.505, 14.993], [-5.334, 0.841, 14.964], [-15.028, 0.432, 15.074], [-9.984, 0.91, 15.073], [-7.686, 2.158, 16.322], [-2.897, 2.022, 16.177], [-17.326, 1.903, 16.351], [-12.48, 2.03, 16.176], [-7.712, 4.877, 16.336], [-2.854, 4.746, 16.188], [-17.32, 4.621, 16.332], [-12.528, 4.752, 16.178], [-10.121, 2.143, 17.626], [-5.262, 2.113, 17.582], [-0.531, 1.956, 17.585], [-14.862, 1.933, 17.559], [-10.156, 4.852, 17.597], [-5.249, 4.828, 17.508], [-0.503, 4.671, 17.614], [-14.891, 4.644, 17.642], [-12.513, 0.67, 18.922], [-7.694, 0.732, 18.946], [-2.885, 0.676, 18.897], [-17.314, 0.618, 18.965], [-12.508, 3.395, 18.911], [-7.699, 3.452, 18.939], [-2.886, 3.376, 18.893], [-17.316, 3.324, 18.956], [-10.005, 2.054, 20.313], [-5.289, 2.04, 20.268], [-0.566, 2.014, 20.29], [-14.92, 2.037, 20.244], [-10.184, 4.777, 20.299], [-5.302, 4.763, 20.182], [-0.394, 4.738, 20.307], [-14.906, 4.762, 20.337]]}}, {"contact_face": "(10-10)", "contact_strains_percent": [5.5, -3.1], "area_angstrom2": 104.6, "formula": "Au61Nb34Si130", "electron_barrier_eV": 0.57, "hole_barrier_eV": 0.55, "interface_energy_J_per_m2": 0.84, "rough_electron_barriers_at_the_semiconductors_upper_and_lower_faces_from_the_field_in_its_middle_eV": [0.45, 0.69], "k_mesh": [4, 2, 1], "largest_force_eV_per_angstrom": 0.106, "relaxation_settled": true, "thickest_mixed_layer_angstrom": 2.0, "contact_atoms": 95, "contact_atoms_over_3.6_angstrom_from_the_semiconductors": 58, "structure_from_the_learned_potential": {"lattice_angstrom": [[-7.693, 5.44, 0.0], [-3.846, -10.879, 0.0], [-4.664, -0.955, 40.511]], "species": ["Au", "Au", "Au", "Au", "Au", "Au", "Au", "Au", "Nb", "Nb", "Nb", "Nb", "Nb", "Nb", "Nb", "Nb", "Si", "Si", "Si", "Au", "Au", "Au", "Au", "Si", "Si", "Si", "Si", "Si", "Si", "Nb", "Au", "Au", "Si", "Si", "Si", "Si", "Si", "Si", "Si", "Si", "Si", "Si", "Si", "Si", "Si", "Si", "Si", "Si", "Si", "Si", "Si", "Si", "Si", "Si", "Si", "Si", "Si", "Si", "Si", "Si", "Si", "Si", "Si", "Si", "Si", "Si", "Si", "Si", "Si", "Si", "Si", "Si", "Si", "Si", "Si", "Si", "Si", "Si", "Si", "Si", "Si", "Si", "Si", "Si", "Si", "Si", "Si", "Si", "Si", "Si", "Si", "Si", "Si", "Si", "Si", "Si", "Si", "Si", "Si", "Si", "Si", "Si", "Si", "Si", "Si", "Si", "Si", "Si", "Si", "Si", "Si", "Si", "Si", "Si", "Si", "Si", "Si", "Si", "Si", "Si", "Si", "Si", "Si", "Si", "Si", "Si", "Si", "Si", "Si", "Si", "Si", "Si", "Si", "Si", "Si", "Si", "Si", "Si", "Si", "Si", "Si", "Si", "Si", "Au", "Si", "Si", "Nb", "Si", "Au", "Si", "Si", "Si", "Si", "Au", "Au", "Au", "Au", "Au", "Si", "Si", "Si", "Nb", "Nb", "Nb", "Nb", "Nb", "Nb", "Nb", "Nb", "Au", "Au", "Au", "Au", "Au", "Au", "Au", "Au", "Au", "Au", "Au", "Au", "Au", "Au", "Au", "Au", "Nb", "Nb", "Nb", "Nb", "Nb", "Nb", "Nb", "Nb", "Au", "Au", "Au", "Au", "Au", "Au", "Au", "Au", "Au", "Au", "Au", "Au", "Au", "Au", "Au", "Au", "Nb", "Nb", "Nb", "Nb", "Nb", "Nb", "Nb", "Nb", "Au", "Au", "Au", "Au", "Au", "Au", "Au", "Au"], "cartesian_positions_angstrom": [[-9.345, -4.886, -15.62], [-3.162, -0.853, -15.614], [-6.003, -8.91, -15.546], [-7.478, 0.45, -15.516], [-4.105, -3.533, -15.549], [-6.524, 3.187, -15.468], [-4.934, -6.208, -15.421], [-8.404, -2.226, -15.065], [-0.461, 0.049, -14.285], [-1.403, -2.7, -14.234], [-6.675, -4.342, -14.16], [-3.37, -8.216, -14.178], [-4.772, 1.112, -14.18], [-2.303, -5.456, -14.142], [-5.833, -1.657, -14.092], [-7.884, -7.1, -14.126], [-2.922, -0.622, -13.214], [-6.596, 3.752, -13.049], [-6.254, -9.123, -13.057], [-9.416, -4.826, -12.949], [-7.405, 0.643, -12.853], [-3.932, -3.601, -12.858], [-5.463, -6.808, -12.712], [-5.446, 2.119, -11.924], [-7.38, -5.619, -11.89], [-1.695, -3.668, -11.838], [-3.28, -6.409, -11.825], [-6.088, -3.268, -11.773], [-9.399, -2.753, -11.637], [-4.098, -9.233, -11.668], [-0.911, -1.253, -11.644], [-4.555, -1.083, -11.568], [-7.491, -1.38, -11.545], [-1.997, 1.465, -9.704], [-9.731, -4.073, -9.62], [-3.784, -5.489, -9.654], [-0.172, -0.077, -9.632], [-5.696, 1.401, -9.63], [-5.726, -4.103, -9.584], [-7.725, -5.346, -9.586], [-3.829, 0.006, -9.566], [-1.842, -4.192, -9.562], [-7.574, -0.061, -9.564], [-1.904, -2.713, -7.716], [-5.782, -8.15, -7.724], [-7.694, -6.786, -7.719], [-9.633, -2.721, -7.69], [-5.773, 2.766, -7.719], [-5.711, -2.719, -7.681], [-3.854, -6.813, -7.711], [-7.699, 4.102, -7.672], [-3.816, -1.342, -7.666], [-7.656, -1.412, -7.657], [-5.755, -4.088, -5.77], [-5.766, 1.371, -5.794], [-1.913, -4.082, -5.785], [-5.776, -9.493, -5.781], [-9.616, -4.076, -5.768], [-3.836, 0.012, -5.752], [-7.692, -5.435, -5.779], [-0.01, 0.024, -5.756], [-3.839, -5.448, -5.781], [-7.683, -0.007, -5.768], [-3.846, -1.36, -3.846], [-7.693, -6.8, -3.846], [-7.693, 4.08, -3.846], [-3.846, -6.8, -3.846], [-7.693, -1.36, -3.846], [-5.77, -8.159, -3.846], [-5.77, -2.72, -3.846], [-9.616, -2.72, -3.846], [-1.923, -2.72, -3.846], [-5.77, 2.72, -3.846], [-5.77, -9.519, -1.923], [-5.77, -4.08, -1.923], [-9.616, -4.08, -1.923], [-1.923, -4.08, -1.923], [-5.77, 1.36, -1.923], [-3.846, -5.44, -1.923], [-3.846, 0.0, -1.923], [-7.693, 0.0, -1.923], [0.0, 0.0, -1.923], [-7.693, -5.44, -1.923], [-3.846, -6.8, 0.0], [-3.846, -1.36, 0.0], [-7.693, -1.36, 0.0], [-7.693, 4.08, 0.0], [-7.693, -6.8, 0.0], [-1.923, -2.72, 0.0], [-5.77, -8.159, 0.0], [-5.77, 2.72, 0.0], [-9.616, -2.72, 0.0], [-5.77, -2.72, 0.0], [-1.923, -4.08, 1.923], [-5.77, -9.519, 1.923], [-5.77, 1.36, 1.923], [-9.616, -4.08, 1.923], [-5.77, -4.08, 1.923], [0.0, 0.0, 1.923], [-3.846, -5.44, 1.923], [-7.693, -5.44, 1.923], [-7.693, 0.0, 1.923], [-3.846, 0.0, 1.923], [-7.693, 4.08, 3.846], [-3.846, -6.8, 3.846], [-7.693, -6.8, 3.846], [-7.693, -1.36, 3.846], [-3.846, -1.36, 3.846], [-9.616, -2.72, 3.846], [-1.923, -2.72, 3.846], [-5.77, -2.72, 3.846], [-5.77, 2.72, 3.846], [-5.77, -8.159, 3.846], [-9.62, -4.08, 5.805], [-1.943, -4.044, 5.81], [-5.782, -4.079, 5.752], [-5.778, 1.344, 5.772], [-5.738, -9.529, 5.776], [-7.728, 0.025, 5.74], [0.013, -0.018, 5.767], [-3.837, 0.019, 5.75], [-7.694, -5.461, 5.773], [-3.851, -5.428, 5.788], [-7.665, -6.938, 7.619], [-5.791, -2.626, 7.596], [-7.754, -1.331, 7.642], [-7.686, 4.062, 7.686], [-3.847, -1.298, 7.682], [-3.864, -6.792, 7.735], [-5.788, 2.676, 7.717], [-1.957, -2.684, 7.76], [-9.634, -2.706, 7.755], [-5.718, -8.244, 7.758], [-7.665, -5.52, 9.427], [-5.826, -4.044, 9.429], [-7.846, 0.109, 9.48], [-9.552, -4.169, 9.61], [-3.871, -5.397, 9.652], [-3.833, -0.003, 9.642], [-7.555, 5.243, 9.697], [-5.836, 1.329, 9.714], [-1.791, 1.258, 9.73], [-1.982, -3.883, 9.828], [-6.783, 3.522, 11.334], [-6.583, -2.816, 11.337], [-8.311, -6.387, 11.493], [-4.096, -3.511, 11.542], [-7.86, -0.895, 11.574], [-2.807, -0.88, 11.63], [-5.438, -8.41, 11.793], [-4.375, -6.17, 11.863], [-8.897, -3.918, 11.927], [-6.395, 1.074, 12.09], [-1.383, -3.489, 12.477], [-6.428, -4.944, 12.77], [-9.868, -1.25, 12.813], [-7.6, -8.184, 12.888], [-3.496, -9.453, 12.927], [-4.465, 0.188, 13.189], [-0.426, -0.99, 13.182], [-5.419, -2.214, 13.346], [-9.128, -5.788, 13.943], [-3.894, -4.533, 14.14], [-7.241, -0.365, 14.147], [-2.092, 0.871, 14.288], [-6.395, 2.385, 14.292], [-4.925, -7.26, 14.271], [-8.231, -3.107, 14.34], [-2.97, -1.808, 14.323], [-8.998, 1.567, 15.305], [-6.593, -5.23, 15.453], [-9.971, -1.124, 15.513], [-7.58, -7.886, 15.568], [-10.87, -3.826, 15.605], [-8.032, 4.322, 15.613], [-4.731, 0.285, 15.639], [-5.611, -2.532, 15.704], [-3.348, -3.196, 16.923], [-6.935, 0.983, 16.921], [-4.449, -5.882, 16.909], [-7.812, -1.757, 16.937], [-5.393, -8.601, 16.929], [-8.688, -4.512, 16.932], [-2.526, -0.422, 16.952], [-5.872, 3.661, 16.979], [-6.106, -3.842, 18.279], [-9.482, 0.229, 18.244], [-7.07, -6.558, 18.247], [-10.44, -2.475, 18.252], [-4.191, 1.617, 18.284], [-11.398, -5.188, 18.277], [-5.146, -1.109, 18.283], [-8.519, 2.981, 18.289], [-3.463, -3.155, 19.585], [-6.834, 0.935, 19.583], [-4.434, -5.872, 19.578], [-7.783, -1.791, 19.592], [-5.385, -8.588, 19.61], [-8.78, -4.504, 19.598], [-2.483, -0.43, 19.614], [-5.844, 3.654, 19.64], [-5.622, -2.473, 20.959], [-8.993, 1.612, 20.97], [-6.6, -5.193, 20.95], [-9.957, -1.112, 20.934], [-7.538, -7.916, 21.044], [-10.92, -3.837, 21.034], [-4.666, 0.251, 20.944], [-8.024, 4.323, 21.002], [-8.283, -3.157, 22.278], [-3.95, -4.513, 22.293], [-9.226, -5.876, 22.338], [-4.901, -7.209, 22.29], [-6.345, 2.289, 22.284], [-2.014, 0.907, 22.297], [-7.315, -0.424, 22.27], [-2.984, -1.785, 22.299], [-5.59, -2.424, 23.61], [-9.042, 1.571, 23.634], [-6.571, -5.141, 23.614], [-10.003, -1.154, 23.589], [-7.377, -7.883, 23.732], [-11.064, -3.833, 23.721], [-4.657, 0.337, 23.594], [-7.957, 4.249, 23.678]]}, "structure_relaxed_in_r2scan": {"lattice_angstrom": [[-7.693, 5.44, 0.0], [-3.846, -10.879, 0.0], [-4.633, -0.982, 40.565]], "species": ["Au", "Au", "Au", "Au", "Au", "Au", "Au", "Au", "Nb", "Nb", "Nb", "Nb", "Nb", "Nb", "Nb", "Nb", "Si", "Si", "Si", "Au", "Au", "Au", "Au", "Si", "Si", "Si", "Si", "Si", "Si", "Nb", "Au", "Au", "Si", "Si", "Si", "Si", "Si", "Si", "Si", "Si", "Si", "Si", "Si", "Si", "Si", "Si", "Si", "Si", "Si", "Si", "Si", "Si", "Si", "Si", "Si", "Si", "Si", "Si", "Si", "Si", "Si", "Si", "Si", "Si", "Si", "Si", "Si", "Si", "Si", "Si", "Si", "Si", "Si", "Si", "Si", "Si", "Si", "Si", "Si", "Si", "Si", "Si", "Si", "Si", "Si", "Si", "Si", "Si", "Si", "Si", "Si", "Si", "Si", "Si", "Si", "Si", "Si", "Si", "Si", "Si", "Si", "Si", "Si", "Si", "Si", "Si", "Si", "Si", "Si", "Si", "Si", "Si", "Si", "Si", "Si", "Si", "Si", "Si", "Si", "Si", "Si", "Si", "Si", "Si", "Si", "Si", "Si", "Si", "Si", "Si", "Si", "Si", "Si", "Si", "Si", "Si", "Si", "Si", "Si", "Si", "Si", "Si", "Si", "Au", "Si", "Si", "Nb", "Si", "Au", "Si", "Si", "Si", "Si", "Au", "Au", "Au", "Au", "Au", "Si", "Si", "Si", "Nb", "Nb", "Nb", "Nb", "Nb", "Nb", "Nb", "Nb", "Au", "Au", "Au", "Au", "Au", "Au", "Au", "Au", "Au", "Au", "Au", "Au", "Au", "Au", "Au", "Au", "Nb", "Nb", "Nb", "Nb", "Nb", "Nb", "Nb", "Nb", "Au", "Au", "Au", "Au", "Au", "Au", "Au", "Au", "Au", "Au", "Au", "Au", "Au", "Au", "Au", "Au", "Nb", "Nb", "Nb", "Nb", "Nb", "Nb", "Nb", "Nb", "Au", "Au", "Au", "Au", "Au", "Au", "Au", "Au"], "cartesian_positions_angstrom": [[-9.367, -4.811, -15.649], [-3.166, -0.826, -15.64], [-6.04, -8.891, -15.587], [-7.48, 0.482, -15.58], [-4.117, -3.518, -15.581], [-6.54, 3.223, -15.43], [-4.995, -6.187, -15.507], [-8.394, -2.173, -15.038], [-0.461, 0.142, -14.252], [-1.419, -2.62, -14.201], [-6.719, -4.317, -14.158], [-3.379, -8.153, -14.226], [-4.823, 1.114, -14.189], [-2.323, -5.451, -14.089], [-5.775, -1.623, -14.036], [-7.855, -7.007, -14.197], [-3.043, -0.625, -13.217], [-6.616, 3.802, -13.02], [-6.32, -9.115, -13.1], [-9.423, -4.789, -12.972], [-7.441, 0.563, -12.916], [-3.966, -3.614, -12.906], [-5.445, -6.777, -12.811], [-5.574, 2.081, -11.927], [-7.408, -5.676, -11.92], [-1.711, -3.689, -11.864], [-3.312, -6.467, -11.787], [-6.108, -3.24, -11.777], [-9.444, -2.794, -11.545], [-4.17, -9.227, -11.719], [-0.937, -1.243, -11.644], [-4.33, -1.343, -11.323], [-7.547, -1.383, -11.519], [-1.967, 1.485, -9.661], [-9.718, -4.117, -9.579], [-3.789, -5.497, -9.65], [-0.192, -0.069, -9.611], [-5.719, 1.382, -9.62], [-5.736, -4.104, -9.594], [-7.713, -5.391, -9.599], [-3.807, 0.063, -9.509], [-1.853, -4.186, -9.579], [-7.596, -0.073, -9.544], [-1.905, -2.716, -7.722], [-5.771, -8.156, -7.697], [-7.688, -6.813, -7.714], [-9.639, -2.736, -7.676], [-5.778, 2.755, -7.72], [-5.715, -2.724, -7.68], [-3.854, -6.812, -7.696], [-7.699, 4.093, -7.669], [-3.82, -1.346, -7.657], [-7.663, -1.423, -7.644], [-5.756, -4.095, -5.77], [-5.766, 1.363, -5.792], [-1.913, -4.08, -5.787], [-5.774, -9.504, -5.769], [-9.617, -4.085, -5.756], [-3.836, 0.006, -5.748], [-7.693, -5.439, -5.787], [-0.008, 0.015, -5.756], [-3.833, -5.443, -5.777], [-7.685, -0.007, -5.765], [-3.846, -1.36, -3.846], [-7.693, -6.8, -3.846], [-7.693, 4.08, -3.846], [-3.846, -6.8, -3.846], [-7.693, -1.36, -3.846], [-5.77, -8.159, -3.846], [-5.77, -2.72, -3.846], [-9.616, -2.72, -3.846], [-1.923, -2.72, -3.846], [-5.77, 2.72, -3.846], [-5.77, -9.519, -1.923], [-5.77, -4.08, -1.923], [-9.616, -4.08, -1.923], [-1.923, -4.08, -1.923], [-5.77, 1.36, -1.923], [-3.846, -5.44, -1.923], [-3.846, 0.0, -1.923], [-7.693, 0.0, -1.923], [0.0, 0.0, -1.923], [-7.693, -5.44, -1.923], [-3.846, -6.8, 0.0], [-3.846, -1.36, 0.0], [-7.693, -1.36, 0.0], [-7.693, 4.08, 0.0], [-7.693, -6.8, 0.0], [-1.923, -2.72, 0.0], [-5.77, -8.159, 0.0], [-5.77, 2.72, 0.0], [-9.616, -2.72, 0.0], [-5.77, -2.72, 0.0], [-1.923, -4.08, 1.923], [-5.77, -9.519, 1.923], [-5.77, 1.36, 1.923], [-9.616, -4.08, 1.923], [-5.77, -4.08, 1.923], [0.0, 0.0, 1.923], [-3.846, -5.44, 1.923], [-7.693, -5.44, 1.923], [-7.693, 0.0, 1.923], [-3.846, 0.0, 1.923], [-7.693, 4.08, 3.846], [-3.846, -6.8, 3.846], [-7.693, -6.8, 3.846], [-7.693, -1.36, 3.846], [-3.846, -1.36, 3.846], [-9.616, -2.72, 3.846], [-1.923, -2.72, 3.846], [-5.77, -2.72, 3.846], [-5.77, 2.72, 3.846], [-5.77, -8.159, 3.846], [-9.629, -4.092, 5.79], [-1.94, -4.047, 5.813], [-5.782, -4.074, 5.762], [-5.781, 1.342, 5.769], [-5.746, -9.529, 5.769], [-7.724, 0.016, 5.746], [0.0, -0.019, 5.754], [-3.843, 0.013, 5.752], [-7.692, -5.456, 5.773], [-3.849, -5.417, 5.775], [-7.67, -6.941, 7.609], [-5.782, -2.649, 7.636], [-7.749, -1.365, 7.637], [-7.701, 4.055, 7.654], [-3.846, -1.302, 7.685], [-3.86, -6.782, 7.704], [-5.802, 2.678, 7.703], [-1.962, -2.699, 7.775], [-9.645, -2.712, 7.726], [-5.711, -8.226, 7.737], [-7.702, -5.537, 9.429], [-5.866, -4.058, 9.492], [-7.851, 0.06, 9.475], [-9.603, -4.197, 9.551], [-3.893, -5.408, 9.632], [-3.851, 0.035, 9.612], [-7.603, 5.233, 9.653], [-5.866, 1.326, 9.667], [-1.81, 1.266, 9.668], [-1.964, -3.913, 9.833], [-6.872, 3.531, 11.298], [-6.72, -2.956, 11.518], [-8.41, -6.476, 11.453], [-4.179, -3.598, 11.548], [-7.838, -0.928, 11.589], [-3.196, -0.995, 11.626], [-5.379, -8.393, 11.722], [-4.333, -6.242, 11.829], [-8.952, -4.082, 11.873], [-6.463, 1.102, 12.035], [-1.492, -3.275, 12.323], [-6.395, -5.118, 12.843], [-9.852, -1.161, 12.856], [-7.433, -8.039, 12.951], [-3.501, -9.45, 12.927], [-4.472, 0.43, 13.228], [-0.465, -0.973, 13.187], [-5.334, -2.039, 13.262], [-9.197, -5.808, 14.013], [-3.878, -4.499, 14.112], [-7.221, -0.448, 14.182], [-2.016, 0.976, 14.382], [-6.373, 2.356, 14.2], [-4.819, -7.216, 14.33], [-8.247, -3.155, 14.228], [-2.919, -1.708, 14.363], [-8.975, 1.6, 15.232], [-6.573, -5.203, 15.522], [-9.899, -1.089, 15.55], [-7.553, -7.84, 15.622], [-10.844, -3.791, 15.602], [-7.978, 4.35, 15.614], [-4.686, 0.308, 15.647], [-5.583, -2.54, 15.6], [-3.328, -3.156, 16.897], [-6.92, 1.014, 16.892], [-4.396, -5.846, 16.926], [-7.732, -1.745, 16.933], [-5.357, -8.565, 16.968], [-8.687, -4.489, 16.948], [-2.482, -0.394, 16.979], [-5.847, 3.702, 17.012], [-6.062, -3.808, 18.264], [-9.472, 0.219, 18.247], [-7.052, -6.549, 18.299], [-10.41, -2.439, 18.254], [-4.156, 1.672, 18.311], [-11.39, -5.177, 18.314], [-5.126, -1.103, 18.266], [-8.493, 3.022, 18.29], [-3.444, -3.133, 19.573], [-6.828, 0.945, 19.563], [-4.418, -5.846, 19.596], [-7.76, -1.79, 19.594], [-5.364, -8.569, 19.643], [-8.764, -4.487, 19.612], [-2.49, -0.411, 19.636], [-5.826, 3.663, 19.665], [-5.603, -2.473, 20.981], [-8.983, 1.625, 20.978], [-6.591, -5.178, 20.97], [-9.932, -1.096, 20.936], [-7.528, -7.909, 21.077], [-10.902, -3.824, 21.066], [-4.684, 0.252, 20.962], [-8.012, 4.335, 20.997], [-8.267, -3.164, 22.301], [-3.951, -4.543, 22.316], [-9.217, -5.869, 22.353], [-4.87, -7.156, 22.297], [-6.359, 2.278, 22.308], [-2.021, 0.882, 22.293], [-7.305, -0.421, 22.283], [-2.955, -1.738, 22.314], [-5.547, -2.4, 23.644], [-9.058, 1.581, 23.649], [-6.548, -5.122, 23.641], [-9.967, -1.146, 23.594], [-7.345, -7.87, 23.766], [-11.037, -3.8, 23.76], [-4.648, 0.35, 23.619], [-7.986, 4.281, 23.668]]}}], "notes_on_the_results": {"notes": ["in 3 of its 4 cells the two crystals have mixed, so the interface isn't abrupt: the barrier there is that of the mixed layer found, and not of the contact's own crystal and face, and the interface energy includes the heat of that reaction, as far as this thin cell and short search let it go", "the search could add or remove atoms at the chemical potentials given, as if from a reservoir, and the interface energy includes what that gained; had the two crystals been their only source, with pure elements left over, the same cells would give 0.86 J/m², or less if those elements reacted in turn"]}, "run_times": ["structure search with the learned potential PET-MAD, 6 runs (91 to 225 atoms): 427 to 1,024 s each on 16 vCPUs (AMD EPYC, Intel Xeon).", "r²SCAN relaxation in our DFT code, 4 runs (91 to 225 atoms): 377 to 975 s each on 16 vCPUs (AMD EPYC, Intel Xeon).", "r²SCAN single point in our DFT code (91 atoms): 197 s on 16 vCPUs (AMD EPYC).", "r²SCAN single point in our DFT code (164 atoms): 260 s on 16 vCPUs (AMD EPYC).", "r²SCAN single point in our DFT code, 2 runs (203 to 225 atoms): 126 to 199 s each on 60 vCPUs (AMD EPYC)."]}